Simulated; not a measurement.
{"formula": "LaRu4P12", "space_group": "Im-3", "property": "surface energy and work function", "of": {"face": "(1 1 0)", "terminations": ["half a plane of P, with 2 P at 0.82 Å beneath it as cut", "half a plane of P, with 2 P at 0.40 Å beneath it as cut"]}, "method": {"name": "r²SCAN on a slab", "program": "dft", "known_error": "In our r²SCAN tests, work functions were 0.2 eV too low on average and up to 0.7 (37 faces of 16 crystals), and five elements' mean surface energies within 21% of measurement; compounds' are untested."}, "notes": ["The surface stress is rough: in our test on one face of a metal, it went from 0.8 to 1.9 N/m with the mesh and the thickness.", "The cut leaves half of one plane on each side, and a face that ends in a whole plane can have very different values.", "The cut breaks 10.8 Ru–P (2.36 Å), 7.6 La–P (3.12 Å), 4.3 La–Ru (3.50 Å) and 2.2 P–P (2.29 to 2.33 Å) bonds per nm², for the two new faces together.", "The slab's two sides differ, so its energy and stress are their means, and any pair of numbers is in the order of the terminations.", "The slab is bare and stoichiometric. A learned potential (PET-OMat) chose its cut and starting positions, from which r²SCAN relaxed it, with its middle held. A reconstruction may have been missed, and no other thickness was tried."], "structure": {"cell": {"a": 8.085}, "sites": [["La", "2a", 0, 0, 0], ["Ru", "8c", 0.25, 0.25, 0.25], ["P", "24g", 0, 0.1439, 0.3583]], "relaxed_in": "r²SCAN", "starting_structure": "a calculated one from the Materials Project", "slab": {"atoms": 68, "thickness_A": 11.4, "surface_cell": {"a": 7.0, "b": 13.41, "gamma": 100.0}}}, "values": {"mean_surface_energy_J_per_m2": 1.65, "work_function_eV": [4.86, 4.43], "mean_tensile_surface_stress_averaged_over_directions_N_per_m": 0.4, "outer_atoms_move_out_from_slab_middle_A": [{"P": -0.11}, {"P": -0.28}]}, "ground_state": {"method": "r²SCAN", "program": "dft", "energy_above_hull_meV_per_atom": 0, "magnetic_order": "none"}, "notes_on_the_results": {"notes": ["Relaxing forms new P–P bonds of 2.38 Å in place of severed ones.", "Another cut of this face gives 1.57 J/m², as the mean of its two sides."]}, "run_times": {"this_property": ["The learned potential PET-OMat, first guess at the structure, which DFT may not use (17 atoms): 10 s on 4 vCPUs (AMD EPYC).", "The learned potential PET-OMat, screening and relaxations of candidate slabs, 4 runs: from 60 s (at most 112 atoms, 1 face) to 3.7 min (at most 200 atoms, 1 face) on 16 vCPUs (AMD EPYC), summing to 9.7 min.", "r²SCAN relaxation in a fixed cell, 5 runs (cell with vacuum): from 44 s (34 atoms, 36 k-points, 6 steps) to 5.7 min (68 atoms, 24 k-points, 14 steps) on 16 vCPUs (AMD EPYC), summing to 14 min.", "r²SCAN single point, 9 runs: from 39 s (17 atoms, 800 k-points) to 2.2 min (68 atoms, 40 k-points, cell with vacuum) on 16 vCPUs (AMD EPYC), summing to 12 min.", "Together these used 9.5 vCPU-hours.", "These runs were for 5 cuts of its faces together."]}}